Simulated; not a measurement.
{"fragment": "BH3", "formula": "BH3", "covered_by": "N(CH3)2*, 4 in the cell, or 3.6 a nm²", "face": "Mo(321)", "about": "Part of a network of reactions for the thermal atomic layer deposition of Mo on itself. The slab was cut from the crystal at rev-vdW-DF2's lattice (a = 3.149 Å), and is 8.2 Å thick, with its lowest 45% of atoms held. It has narrow (110) terraces, between close-packed steps. In rev-vdW-DF2's tests of this slab with Cl, CO and an adatom, a finer k-mesh than the energies' moved an energy of adsorption by up to 0.02 eV (0.9%), a wider cell (where the site was the same) by 0.010 eV (0.5%), and more held layers by 0.007 eV (0.4%), where the percentages are of those energies' mean size.", "method": "Plane-wave PAW DFT in our DFT code. rev-vdW-DF2 made the structures and vibrations, from starts that learned potentials proposed, and r²SCAN+rVV10, optB88-vdW and RPBE are single points on those structures. optB88-vdW is close kin to rev-vdW-DF2, so their agreement shows little. RPBE has no dispersion, so it binds large fragments too weakly, to the slab and to each other. A star marks what is adsorbed. Energies are electronic, with no zero-point energy unless they say so. PET-MAD ran with D3 dispersion. The slab is Mo66, with its lowest 30 atoms held, in a cell of 1.11 nm² by 25 Å, with a dipole correction. Its k-mesh is 2×2 shifted for structures and 3×3 for energies, which are extrapolated from a Gaussian smearing of 0.2 eV. Each energy had a search for lower electronic states. rev-vdW-DF2's also tested for a magnet, and the other methods have spin only where it found one. In a bond or a structure the slab's atoms are marked (s) and the layer's (l), and z is from the slab's highest atom under the layer alone. Atoms count as bonded within 1.22 times the sum of their covalent radii plus 0.1 Å, and hollows of different stacking aren't told apart. Wavenumbers are with the slab held still, so by the reduced mass the stretch of a bond to one of its atoms is too low, by up to about half where that atom is much the lighter. The layer is held still too, so the stretch of a heavy atom's bond to one of its light atoms can be several times too low. The layer's copies are spectators, and whatever the equation names is added to them. Every structure has that same count, which stay whole on the slab but are arranged anew, and its energy is taken against the layer alone, as its own search arranged it, which needn't be the lowest way. What is added can squeeze the spectators into the rest of a small cell, which can cost more than on a wide face at this coverage. Only a metal atom that is added, bare or in a complex, may bond to spectators, and not if one of its ligands is their like. Any other bond to one counts as another species, and so as another step. Whether such a layer would form, or last at a process's temperature, isn't tested here.", "the_layer_alone_in_rev-vdW-DF2": {"copies_by_their_bonds": {"N to 2 Mo": 4}}, "known_errors": ["Against 9 binding energies of H, O and small molecules on Ru, Rh and Ir, derived from measurements, the mean absolute error was 0.33 eV (29% of the mean size) in rev-vdW-DF2, 0.49 (43%) in r²SCAN+rVV10, 0.33 (29%) in optB88-vdW and 0.29 (25%) in RPBE. In rev-vdW-DF2, all of them were too strong. RPBE's error is mostly that of NH₃ and two alkanes, which it binds too weakly or not at all. In rev-vdW-DF2, 7 differences between them of over 0.2 eV (0.61 on average) were 25% off, and 100% had the right sign. So rev-vdW-DF2 missed our pass mark (0.2 eV and 25%, with differences under 50% off and 85% right in sign). Trends between faces are barely tested. No measured case had a halogen, a precursor or a large ligand, or was on Mo or a compound.", "That check is of clean faces. Among spectators only two values were checked, water's binding among O on Ru and CO's barrier to burning among O on Rh (with 0.44 of a layer, against the measured 0.5), and the mean absolute error was 0.18 eV (20% of the mean size) in rev-vdW-DF2, 0.33 (37%) in r²SCAN+rVV10, 0.18 (21%) in optB88-vdW and 0.27 (30%) in RPBE. These are too few for a pass.", "A lower arrangement may exist. A fragment that is no step's reactant has seldom had such a start.", "Of 161 random states and tops on covered faces, a search twice as long from another seed found one lower by over 0.1 eV for 29 (18%), by 1.12 eV at most, and only a higher one for 25. It found one for 1 of the 2 that had none.", "In 14 random cases with no spin in the narrower cells, VASP's r²SCAN+rVV10 gave the saddles' heights over their two ends within 0.008 eV of this program's on average (1.0% of their mean size), and 0.04 eV at worst."], "search": "The learned potential PET-MAD relaxed 68 starts, and then 32 changes to the lowest. Some were set aside, as it bonded to a spectator (2 starts). Another learned potential relaxed the lowest again. DFT relaxed 5 of the proposed structures.", "reaction": "BH3(g) → BH3*", "its_energy_eV": {"covered": {"rev-vdW-DF2": -2.67, "r²SCAN+rVV10": -2.93, "optB88-vdW": -2.42, "RPBE": -1.88, "range": "1.05 eV, 42% of their mean size (0.51 eV without RPBE)", "signs": "agree"}, "clean": {"rev-vdW-DF2": -2.88, "r²SCAN+rVV10": -3.12, "optB88-vdW": -2.64, "RPBE": -2.29}}, "rise_from_the_clean_face_eV": {"rev-vdW-DF2": 0.21, "r²SCAN+rVV10": 0.19, "optB88-vdW": 0.22, "RPBE": 0.41, "range": "0.22 eV, 85% of their mean size (0.03 eV without RPBE)", "signs": "agree"}, "in_rev-vdW-DF2": {"bonded": "B to 4 Mo; H to 1 Mo (×3)", "bonded_on_the_clean_face": "B to 4 Mo; H to 1 Mo (×3)", "bonds_to_the_slab_Å": {"B1–Mo(s)": [2.33, 2.36, 2.4, 2.44], "H2–Mo(s)": [1.89], "H3–Mo(s)": [1.99], "H4–Mo(s)": [2.0]}, "own_bonds_Å": {"B1–H2": 1.43, "B1–H3": 1.29, "B1–H4": 1.28}, "bader_charge_e": -0.9, "bader_charges_e": {"B1": 0.6, "H2": -0.43, "H3": -0.53, "H4": -0.53}, "work_function_eV": {"the_layer_alone": 3.26, "with_it": 3.25}, "wavenumbers_cm-1": "268 371 446 535 599 812 879 1016 1267 1343 1905 1970", "to_the_nearest_spectators_Å": ["H3–H(l) 2.26", "H2–H(l) 2.52", "H4–C(l) 2.53"], "structure_Å": "B1 0.00 0.00 0.16; H2 -0.88 1.12 -0.01; H3 0.98 0.56 0.78; H4 -0.60 -0.61 1.11; Mo(s) 0.79 -1.42 -1.66; Mo(s) -1.24 0.46 -1.75; Mo(s) 1.80 1.03 -0.97; Mo(s) -1.13 -2.09 -0.12; H(l) 2.54 1.30 2.24; H(l) -2.55 2.10 1.59; C(l) 0.33 -2.40 2.62"}, "run_times": ["a search for a fragment's layers with the learned potential PET-MAD (156 atoms): 4,475 s on 16 vCPUs (AMD EPYC).", "anneals by molecular dynamics, and relaxations with a learned potential, and not DFT (102 atoms): 119 s on one shared H100.", "relaxations with a learned potential, and not DFT, 2 runs (102 to 106 atoms): 1 to 2 s each on one shared H100.", "rev-vdW-DF2 relaxation of a slab in our DFT code, 9 runs (102 to 106 atoms): 94 to 258 s each on 16 vCPUs (AMD EPYC, Intel Xeon).", "rev-vdW-DF2 single point on a slab in our DFT code, with a search for lower electronic states, 4 runs (102 to 106 atoms): 28 to 727 s each on 16 vCPUs (AMD EPYC).", "a search for a fragment's poses with the learned potential PET-MAD (70 atoms): 90 s on 16 vCPUs (Intel Xeon).", "a search for a fragment's poses among spectators with the learned potential PET-MAD (106 atoms): 458 s on 16 vCPUs (AMD EPYC).", "r²SCAN+rVV10 single point on a slab in our DFT code, with a search for lower electronic states, 2 runs (102 to 106 atoms): 228 to 344 s each on 16 vCPUs (AMD EPYC, Intel Xeon).", "optB88-vdW single point on a slab in our DFT code, with a search for lower electronic states, 2 runs (102 to 106 atoms): 92 to 95 s each on 16 vCPUs (AMD EPYC, Intel Xeon).", "RPBE single point on a slab in our DFT code, with a search for lower electronic states, 2 runs (102 to 106 atoms): 46 to 81 s each on 16 vCPUs (AMD EPYC).", "rev-vdW-DF2 force constants of an adsorbate by finite differences in our DFT code (106 atoms): 950 s on 16 vCPUs (Intel Xeon)."]}